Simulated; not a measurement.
{"subject": "A step of wet etching: the Ta–O bond of TaO(OH)₂–OTaO(OH)₂, attacked in water by water, with 4 further water molecules", "context": "The cluster is a free molecule that stands for one site of Ta₂O₅, with no lattice to hold it. A metal starts with at most four neighbours here, fewer than it has in many solids, and so may react far more easily than its film. Its levels include its uptake of water, which is taken to be fast, so they aren't like for like with a nonmetal's. It can take up only the case's own few waters, which it shares with any second metal, so it may still have too few. The etchant is met in rinses and every aqueous bath. Clusters and etchants are crossed systematically, so this needn't be a workable etch, and one step's rate isn't a film's etch rate.", "cluster_smiles": "[O]=[Ta]([OH])([OH])[O:2][Ta:1](=[O])([OH])[OH]", "etchant_smiles": "[OH2:3]", "numbered_atoms": "1 is the centre, 2 leaves it, and 3 or an atom like it attacks. Protons on N, O, S and halogens are free to move, so the names are of the starting forms.", "total_charge": 0, "method": {"search": "A learned potential (OrbMol-v2), with a correction for the solvent that we fitted to DFT, searched at random for the complexes, intermediates and saddles, with protons passing directly or by way of the other molecules. It kept only paths on which the named etchant breaks the named bond, though a water may bind the centre too, and which leave the cluster's other bonds whole. So an attack by another of the molecules, on another bond or on a capping group may be faster. It also left out structures with a further bridge to a metal, which can be much lower. Most of that search ran on a quicker network that we taught to copy the potential, which then refined the lowest. A second search tried more of the waters on each metal, and other ways of sharing them and their protons, at the minima and saddles of the likelier paths, and a third did so again at those that then seemed to decide the barrier. DFT converged those that seemed clearly lower, and ωB97M-V chose among them. B3LYP-D4 binds each of a metal's ligands about 10 kJ/mol more weakly than ωB97M-V. That, and its liking for H₃O⁺, were then allowed for in choosing those forms, the paths and the side wells. All structures are closed shells, so no path by way of radicals, or of the solid's own electrons and holes, was searched.", "structures_and_vibrations": "B3LYP-D4 in PySCF, in a C-PCM continuum of water with SMD's radii (but at least 2 Å for metals), then converged the lowest candidates, followed each saddle downhill to both its ends by relaxations in short steps, and gave the vibrations, by differences of its forces. Its basis is def2-SVP on H to F, and def2-TZVP on heavier atoms without the main groups' f functions, with diffuse functions on N, chalcogens and halogens. Every structure, vibration and energy here is from DFT or beyond. ", "energies": "Final energies are single points by PySCF, in the def2-TZVPD basis with density fitting, in SMD's continuum of water at 25 °C, with SMD18's radii for Br and I and at least 2 Å for each metal. Elements past Kr have def2's scalar-relativistic core potentials, and there is no other relativity, no spin–orbit coupling and no counterpoise correction. The second continuum is C-PCM, with 1.2 times the van der Waals radii (1.32 Å for H, and at least 2.4 Å for metals) and no surface tensions. The values in a vacuum are on the same structures. There most ions with two or more negative charges don't bind their last electrons, which only the basis holds in. CCSD(T) is a composite estimate of its basis limit in a vacuum, with ωB97M-V's solvation energy added: Hartree–Fock in quadruple zeta, MP2's correlation extrapolated from triple and quadruple zeta (both by PySCF), and Psi4's DLPNO-CCSD(T) less its local MP2 in triple zeta, with its normal cut-offs, but for a tight one on pairs and looser ones on triples. The bases are jun-cc-pV(n+d)Z for H, B to F and Al to Cl, cc-pwCVnZ for the d block, and aug-cc-pwCVnZ less its highest diffuse shell for the heavier p block, with core potentials from Cu on. The d block's outer cores and the heavier p block's d shells are correlated, and other cores are frozen. On 14 small reactions of ours, the local approximation was 0.014 eV (0.6% of their mean size) from canonical CCSD(T) on average, and at most 0.04 eV (3%), and bound every complex a little too weakly.", "charges_and_bond_orders": "Charges, Wiberg's bond orders (both in intrinsic atomic orbitals) and frontier levels are ωB97M-V's in SMD. Atoms are numbered by their lines in that point's own structure, and angles are in degrees.", "free_energies": "A free energy adds to each method's energy the zero-point and thermal terms of a rigid rotor and harmonic oscillator, with Grimme's free-rotor entropy for soft modes, at 1 mol/L. Each state is the lowest arrangement that was found for it, with no symmetry number or entropy of conformers, so values are for one bond. Changes of conformer and of hydrogen bonds, the moves of protons away from an intermediate's centre or within the reactants' and products' complexes, and a metal's uptake of water are all taken to be fast.", "barriers_and_rates": "The barrier is the largest rise in free energy along the path, from the separate reactants, their complex, or any intermediate that is reached before that rise's top. B3LYP-D4, with estimated thermal terms, judges which minima off the path are so reached. But where such a minimum seemed deep enough to raise the barrier, and its way in lay within about 30 kJ/mol of that top, ωB97M-V at 25 °C settles it for all methods. Every method's barrier is along the path that is lowest by ωB97M-V, which needn't be its own lowest. Rates are Eyring's, with no tunnelling or recrossing. The continuum is that of pure water at 25 °C at every temperature, which is a rough stand-in for a hot or concentrated bath, and its own entropy is counted in the energy. Bringing molecules together costs a gas's entropy here, so a barrier from the separate reactants probably grows too fast with temperature, by roughly 15 kJ/mol in 100 K, and these rates give no reliable activation energy."}, "known_errors": "These calculations missed their check against measurements, in every method. On 31 measured rates of molecules in water, ωB97M-V's barriers are 13 kJ/mol (17%) off on average, which is over a hundredfold in rate. It orders 49 of 53 clearly different pairs of molecules' rates rightly, but its differences are about as far off as the measured ones are large. Against 19 etch rates of Si, Ge and their compounds, each taken as one site's barrier, it's 27 kJ/mol (30%) off, and orders only 16 of 21 clear pairs rightly, so it doesn't predict selectivities. Its 22 activation energies are 30 kJ/mol (51%) too low on average. No molecule tested an oxidation, fluoride's attack on Si, or any bond of Si or Ge but Si–O, and nothing tested HfO₂, ZrO₂, a low-k film or any III–V compound but AlN. For metals, ωB97M-V's barriers are 15 kJ/mol (29%) too low on average for eight exchanges on dissolved Al and Ga. Against nine etch rates of metals' oxides they are 44 (54%) too low, and order only 8 of 14 clear pairs rightly. In our own tests, three new searches in place of the one, with an earlier and less thorough way of following them up, moved 102 barriers by 4 kJ/mol (6%) on average, 13 of them by over 10, and by at most 26. Converging and vibrating the structures again in a triple-zeta basis on every atom moved 21 smaller cases' barriers by 1.2 kJ/mol (1.4%) on average, and by at most 4. The forces leave out the grid's response. Adding it, on a finer grid, moved 34 structures' free energies by 0.3 kJ/mol on average (0.4% of a typical barrier), and by at most 3.", "separate_reactants": {"about": "The zero of every level is the cluster alone at 1 mol/L, and the etchant together with its waters at 11.1 mol/L, which is pure water's 55.3 shared among such clusters, each in the continuum. Its metal has taken up no more water there, so the other levels include any that it then binds.", "cluster": {"centre": "Ta6", "centre's_charge": 2.02, "centre's_neighbours": [{"atoms": "Ta6–O5", "group": "O(Ta), which leaves", "length_ang": 1.925, "bond_order": 0.86, "charge": -0.82, "hydrogen_bonds_accepted": 0}, {"atoms": "Ta6–O7", "group": "O", "length_ang": 1.758, "bond_order": 1.72, "charge": -0.82, "hydrogen_bonds_accepted": 0, "angle_from_the_leaving_atom": 108}, {"atoms": "Ta6–O8", "group": "OH", "length_ang": 1.923, "bond_order": 0.92, "charge": -0.82, "hydrogen_bonds_accepted": 0, "angle_from_the_leaving_atom": 110}, {"atoms": "Ta6–O9", "group": "OH", "length_ang": 1.923, "bond_order": 0.91, "charge": -0.82, "hydrogen_bonds_accepted": 0, "angle_from_the_leaving_atom": 110}], "highest_filled_eV": -11.182, "lowest_empty_eV": 0.544}, "etchant_with_its_waters": {"molecules": "5 H₂O", "highest_filled_eV": -11.423, "imaginary_modes_counted_as_real_per_cm": ["6i"]}}, "mechanism": "hydrolysis, in which the metal's uptake of water isn't counted as a step of its own", "lowest_path_found": [{"point": "the reactants' complex", "molecules": "Ta₂H₁₂O₁₁ + H₂O", "free_energy_at_25_C_kJ_per_mol": {"ωB97M-V": -104.7, "PBE0-D3(BJ)": -78.7, "r²SCAN-D4": -105.1, "LC-ωPBE-D3(BJ)": -105.7, "ωB97M-V in C-PCM": -158.9}, "energy_without_thermal_terms_by_ωB97M-V_kJ_per_mol": -169.5, "centre": "Ta6", "centre's_charge": 1.99, "centre's_neighbours": [{"atoms": "Ta6–O5", "group": "O(Ta), which leaves", "length_ang": 1.919, "bond_order": 0.91, "charge": -0.8, "hydrogen_bonds_accepted": 0}, {"atoms": "Ta6–O7", "group": "OH", "length_ang": 2.027, "bond_order": 0.67, "charge": -0.84, "hydrogen_bonds_accepted": 1, "angle_from_the_leaving_atom": 85}, {"atoms": "Ta6–O8", "group": "OH₂", "length_ang": 2.278, "bond_order": 0.3, "charge": -0.74, "hydrogen_bonds_accepted": 0, "angle_from_the_leaving_atom": 83}, {"atoms": "Ta6–O9", "group": "OH", "length_ang": 2.0, "bond_order": 0.72, "charge": -0.83, "hydrogen_bonds_accepted": 1, "angle_from_the_leaving_atom": 89}, {"atoms": "Ta6–O12", "group": "OH", "length_ang": 1.929, "bond_order": 0.92, "charge": -0.8, "hydrogen_bonds_accepted": 0, "angle_from_the_leaving_atom": 99}, {"atoms": "Ta6–O13", "group": "OH", "length_ang": 1.945, "bond_order": 0.89, "charge": -0.82, "hydrogen_bonds_accepted": 0, "angle_from_the_leaving_atom": 165}]}, {"point": "saddle 1", "what": "Between the two ends of its descents, Ta6–O5 breaks.", "unstable_mode_per_cm": "65i", "that_mode_mostly_changes": ["O5–Ta6"], "free_energy_at_25_C_kJ_per_mol": {"ωB97M-V": -38.9, "PBE0-D3(BJ)": -17.4, "r²SCAN-D4": -40.8, "LC-ωPBE-D3(BJ)": -39.8, "ωB97M-V in C-PCM": -74.9}, "energy_without_thermal_terms_by_ωB97M-V_kJ_per_mol": -107.3, "centre": "Ta6", "centre's_charge": 1.93, "centre's_neighbours": [{"atoms": "Ta6–O5", "group": "OH(Ta), which leaves", "length_ang": 2.93, "bond_order": 0.07, "charge": -0.82, "hydrogen_bonds_accepted": 1}, {"atoms": "Ta6–O7", "group": "O", "length_ang": 1.763, "bond_order": 1.73, "charge": -0.79, "hydrogen_bonds_accepted": 0, "angle_from_the_leaving_atom": 171}, {"atoms": "Ta6–O8", "group": "OH", "length_ang": 2.023, "bond_order": 0.64, "charge": -0.85, "hydrogen_bonds_accepted": 1, "angle_from_the_leaving_atom": 78}, {"atoms": "Ta6–O9", "group": "OH", "length_ang": 1.984, "bond_order": 0.75, "charge": -0.86, "hydrogen_bonds_accepted": 1, "angle_from_the_leaving_atom": 64}, {"atoms": "Ta6–O11", "group": "OH₂", "length_ang": 2.203, "bond_order": 0.36, "charge": -0.72, "hydrogen_bonds_accepted": 0, "angle_from_the_leaving_atom": 77}, {"atoms": "Ta6–O13", "group": "OH", "length_ang": 1.928, "bond_order": 0.94, "charge": -0.82, "hydrogen_bonds_accepted": 0, "angle_from_the_leaving_atom": 85}]}, {"point": "the products' complex", "molecules": "2 TaH₇O₆", "free_energy_at_25_C_kJ_per_mol": {"ωB97M-V": -67.7, "PBE0-D3(BJ)": -41.7, "r²SCAN-D4": -68.8, "LC-ωPBE-D3(BJ)": -67.5, "ωB97M-V in C-PCM": -107.1}, "energy_without_thermal_terms_by_ωB97M-V_kJ_per_mol": -130.6, "centre": "Ta6", "centre's_charge": 1.92, "centre's_neighbours": [{"atoms": "Ta6–O5", "group": "OH(Ta), which leaves", "length_ang": 4.081, "bond_order": 0, "charge": -0.83, "hydrogen_bonds_accepted": 1}, {"atoms": "Ta6–O7", "group": "OH", "length_ang": 1.971, "bond_order": 0.81, "charge": -0.85, "hydrogen_bonds_accepted": 0}, {"atoms": "Ta6–O8", "group": "OH", "length_ang": 1.959, "bond_order": 0.85, "charge": -0.84, "hydrogen_bonds_accepted": 0}, {"atoms": "Ta6–O9", "group": "OH₂", "length_ang": 2.201, "bond_order": 0.36, "charge": -0.73, "hydrogen_bonds_accepted": 0}, {"atoms": "Ta6–O11", "group": "OH", "length_ang": 2.009, "bond_order": 0.69, "charge": -0.82, "hydrogen_bonds_accepted": 1}, {"atoms": "Ta6–O12", "group": "OH₂", "length_ang": 2.423, "bond_order": 0.2, "charge": -0.73, "hydrogen_bonds_accepted": 0}, {"atoms": "Ta6–O13", "group": "O", "length_ang": 1.781, "bond_order": 1.62, "charge": -0.78, "hydrogen_bonds_accepted": 1}], "imaginary_modes_counted_as_real_per_cm": ["28i", "16i"]}], "barrier": {"at_25_C_kJ_per_mol": {"ωB97M-V": 65.8, "PBE0-D3(BJ)": 61.3, "r²SCAN-D4": 64.3, "LC-ωPBE-D3(BJ)": 65.9, "ωB97M-V in C-PCM": 84.0}, "range_over_the_methods_kJ_per_mol": 22.7, "that_range_as_percent_of_ωB97M-V's_barrier": 35, "by_ωB97M-V_it_runs": "from the reactants' complex to saddle 1", "its_parts_by_ωB97M-V_kJ_per_mol": {"energy_in_a_vacuum": 102.7, "the_continuum": -40.4, "zero_point_energy": 1.8, "thermal_enthalpy": -3.0, "minus_T_times_entropy": 4.7}, "the_same_rise_by_the_structures'_B3LYP-D4_kJ_per_mol": 62.8}, "rates": [{"celsius": 25, "barrier_by_ωB97M-V_kJ_per_mol": 65.8, "log10_of_the_rate_per_second_in_pure_water": {"ωB97M-V": 1.3, "PBE0-D3(BJ)": 2.1, "r²SCAN-D4": 1.5, "LC-ωPBE-D3(BJ)": 1.2, "ωB97M-V in C-PCM": -1.9}}, {"celsius": 80, "barrier_by_ωB97M-V_kJ_per_mol": 66.7, "log10_of_the_rate_per_second_in_pure_water": {"ωB97M-V": 3.0, "PBE0-D3(BJ)": 3.7, "r²SCAN-D4": 3.2, "LC-ωPBE-D3(BJ)": 3.0, "ωB97M-V in C-PCM": 0.3}}, {"celsius": 160, "barrier_by_ωB97M-V_kJ_per_mol": 68.3, "log10_of_the_rate_per_second_in_pure_water": {"ωB97M-V": 4.7, "PBE0-D3(BJ)": 5.3, "r²SCAN-D4": 4.9, "LC-ωPBE-D3(BJ)": 4.7, "ωB97M-V in C-PCM": 2.5}}], "net_reaction": {"about": "That bond's reaction with the neutral reagent, between separate molecules in the continuum with no explicit water, each at 1 mol/L but for water, which is pure. Against eight measured equilibria, ωB97M-V's net reactions are 28 kJ/mol (109%) too favourable for the four in which HF replaces a borate's OH, and 6 (47%) off on average for the rest.", "smiles": "O + [O]=[Ta]([OH])([OH])[O][Ta](=[O])([OH])[OH] >> [O]=[Ta]([OH])([OH])[OH] + [O]=[Ta]([OH])([OH])[OH]", "free_energy_at_25_C_kJ_per_mol": {"ωB97M-V": 5.1, "PBE0-D3(BJ)": 6.6, "r²SCAN-D4": 5.2, "LC-ωPBE-D3(BJ)": 6.6, "CCSD(T)": 13.6, "ωB97M-V in C-PCM": 5.5}, "energy_without_thermal_terms_by_ωB97M-V_kJ_per_mol": 28.0}, "starts_in_the_search": 11385, "series": ["MO(OH)₂–OMO(OH)₂, in which what changes is the element M", "TaO(OH)₂–OTaO(OH)₂ with each etchant"], "structures_ang": {"the separate cluster": ["O -0.142 1.440 -2.378", "Ta -0.532 1.682 -0.681", "O -2.404 2.093 -0.513", "O 0.510 3.146 0.005", "O -0.118 0.062 0.274", "Ta 0.558 -1.716 0.570", "O 1.246 -2.305 -0.937", "O -0.866 -2.887 1.118", "O 1.922 -1.690 1.924", "H -3.028 2.115 -1.255", "H 1.171 3.635 -0.509", "H -1.169 -3.655 0.610", "H 2.852 -1.922 1.772"], "the reactants' complex": ["O 1.973 2.154 0.288", "Ta 1.138 0.838 1.386", "O 0.231 2.087 2.583", "O -0.092 -0.713 2.539", "O -0.369 0.589 0.157", "Ta -1.589 -0.441 -0.907", "O -1.832 -1.545 0.776", "O 0.205 -1.826 -1.135", "O -0.832 0.423 -2.543", "O 2.538 0.562 2.748", "O 1.914 -0.807 0.483", "O -3.162 0.663 -0.733", "O -2.465 -1.835 -1.942", "O 1.212 2.213 -2.281", "H -0.197 1.870 3.423", "H 0.427 -1.436 2.924", "H 0.569 -1.848 -2.034", "H -0.958 0.042 -3.424", "H 1.709 2.240 -0.673", "H -0.780 -1.140 1.934", "H 2.525 -1.408 0.931", "H 0.956 -1.502 -0.528", "H -2.171 -2.450 0.729", "H -3.176 1.541 -0.325", "H 3.171 -0.168 2.779", "H -2.273 -2.751 -2.183", "H 0.869 3.070 -2.577", "H 0.457 1.578 -2.397"], "saddle 1": ["O -1.213 1.203 2.604", "Ta -0.322 -0.366 1.932", "O 0.413 -1.971 0.910", "O -1.941 -0.356 0.381", "O 0.630 0.629 0.488", "Ta 0.717 0.210 -2.410", "O 0.950 -0.241 -4.099", "O -1.274 0.182 -2.054", "O 2.441 -0.034 -1.457", "O -1.513 -1.640 2.818", "O 0.425 -1.830 -1.630", "O 1.070 -0.314 3.257", "O 0.808 2.133 -2.500", "O 0.223 3.244 -0.076", "H 0.433 -1.920 -0.602", "H -1.782 0.917 -2.429", "H -1.700 -0.147 -0.583", "H 2.950 -0.852 -1.553", "H -2.016 1.707 2.421", "H -1.805 -2.504 2.494", "H 0.168 -2.857 1.214", "H -0.387 -2.265 -1.937", "H 1.823 -0.919 3.327", "H 0.903 3.794 0.340", "H 0.626 2.667 -1.685", "H -2.527 -1.129 0.371", "H 0.385 2.327 0.261", "H 1.514 0.331 0.196"], "the products' complex": ["O -3.412 1.851 1.628", "Ta -1.799 0.807 1.873", "O 0.039 -0.509 2.113", "O -2.211 -0.496 0.539", "O -0.687 1.730 0.422", "Ta 0.725 -1.433 -1.735", "O 0.239 -1.258 -3.637", "O 1.764 -3.087 -1.880", "O 0.125 0.685 -1.740", "O -2.445 -0.202 3.426", "O 1.533 -0.814 -0.002", "O 2.756 -0.424 -2.588", "O -0.784 -2.108 -1.073", "O -0.825 1.995 3.110", "H 0.628 -0.620 1.299", "H 2.640 -3.090 -2.294", "H -1.711 -1.106 -0.064", "H -0.477 0.954 -2.451", "H -3.680 2.554 2.240", "H -1.981 -0.303 4.269", "H 0.623 -0.258 2.845", "H 2.238 -0.150 -0.008", "H 2.687 0.526 -2.776", "H 3.545 -0.520 -2.030", "H -0.207 1.115 -0.861", "H 0.762 -0.731 -4.257", "H 0.031 2.421 2.966", "H -0.115 2.471 0.667"]}, "run_times": ["search by a learned potential (OrbMol-v2) plus a model of solvation (28 atoms): 569 s on 32 vCPUs (Intel Xeon).", "convergence of saddles, with the descents to their ends, by B3LYP-D4 in C-PCM water, in PySCF, 3 runs (28 atoms): 753 to 1,281 s each on 16 vCPUs (AMD EPYC, Intel Xeon).", "relaxation of the lowest candidates by B3LYP-D4 in C-PCM water, in PySCF, 4 runs (28 atoms): 503 to 825 s each on 16 vCPUs (AMD EPYC, Intel Xeon).", "search by a learned potential (OrbMol-v2) plus a model of solvation, 5 runs (13 to 28 atoms): 181 to 939 s each on 16 vCPUs (AMD EPYC).", "vibrations by B3LYP-D4 in C-PCM water, in PySCF, 3 runs (28 atoms): 880 to 1,266 s each on 32 vCPUs (Intel Xeon).", "def2-TZVPD single points in PySCF, in four functionals in SMD water, and in ωB97M-V also in C-PCM and a vacuum, 6 runs (28 atoms): 928 to 1,289 s each on 8 vCPUs (AMD EPYC, Intel Xeon).", "relaxation of the lowest candidates by B3LYP-D4 in C-PCM water, in PySCF (13 atoms): 449 s on 8 vCPUs (AMD EPYC).", "vibrations by B3LYP-D4 in C-PCM water, in PySCF (13 atoms): 232 s on 16 vCPUs (AMD EPYC).", "relaxation of the lowest candidates by B3LYP-D4 in C-PCM water, in PySCF, 3 runs (3 to 15 atoms): 17 to 165 s each on 4 vCPUs (AMD EPYC).", "vibrations by B3LYP-D4 in C-PCM water, in PySCF, 3 runs (3 to 15 atoms): 7 to 242 s each on 4 vCPUs (AMD EPYC).", "search by a learned potential (OrbMol-v2) plus a model of solvation, 2 runs (3 to 8 atoms): 10 to 170 s each on 4 vCPUs (AMD EPYC).", "def2-TZVPD single points in PySCF, in four functionals in SMD water, and in ωB97M-V also in C-PCM and a vacuum, 4 runs (3 to 15 atoms): 18 to 359 s each on 4 vCPUs (AMD EPYC)."]}